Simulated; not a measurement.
{"material": "amorphous Al₀.₉Mg₀.₁O₁.₄₅ on SiGe", "family": "amorphous insulators on silicon, germanium and other cubic channels", "design": {"channel": "SiGe", "host": "Al", "guest": "Mg", "share": 0.1, "nitrogen": 0}, "what": "band alignment of amorphous Al₀.₉Mg₀.₁O₁.₄₅ and SiGe(001), as the mean of 10 stacks", "method": "A stack is periodic, with two abrupt interfaces on SiGe(001), and has no native oxide, interlayer or hydrogen. No fixed charge is added. The insulator has just enough extra anions to take the electrons of the faces' cut bonds. The channel is an unstrained, ordered cell of eight atoms, and not a random alloy. The insulator was melted and quenched between the faces by the learned potential PET-MAD, with every mass set to 25 u, under restraints that keep the channel whole, its back bonds free of anions, the anions apart and the film unpolarised. Then r²SCAN relaxed it for up to about eight steps at one k-point, with the channel's inner planes held, and lined up the two sides by the potentials at their atoms. The insulator's edges are medians over 6 cells of the glass alone, which PET-MAD quenched and r²SCAN relaxed. They are from PBE0 with 1/ε∞ of exact exchange, in one snapshot of PET-MAD's zero-point and 300 K vibrations. The channel's edges are HSE06's at r²SCAN's lattice, with the valence edge raised as spin–orbit coupling raises r²SCAN's. The code is our DFT code, but for the channel's lattice and spin–orbit shift and the glass's ε∞, which are VASP's. VASP is version 6.6.1, in our patched build r9 for the channel, and our patched build r10 for the permittivity. Stacks and cells of the glass are tested by their structures, with limits of our own, and those that fail are left out of the means. A stack fails if no chain of bonds leads through its insulator, if it holds a molecule of N₂, or if it partly crystallised. A cell of the glass fails for either of the last two reasons, and also counts as partly crystallised if neighbouring cations' bond-order vectors q₆ overlap by over 0.5 on average. One with a bond between two anions is also run in r²SCAN on 2×2×2 k-points, and fails unless it has a gap of at least 0.5 eV there. Any that fail several tests are counted under only one. The method's own check against measurements was made without these tests. PET-MAD gives forces in two ways, as the gradient of its energy and by a quicker direct prediction, which needn't agree with it. The glass alone was quenched with the gradient. The stacks, and the glasses in the method's own check against measurements, were quenched with the direct forces. On average, the middles of the stacks' films are 92% as dense as the glass. In 1 of the 10 stacks that count, the potential bends inside the channel as if that had lost electrons to the film. The optical permittivity is from r²SCAN in VASP.", "check_against_measurements": {"summary": "This method failed its check, against internal photoemission from one group on 12 channels and photoemission from seven groups on silicon. Between channels, a change in the insulator's conduction edge over the channel's valence edge was 0.68 eV off (root mean square), where 0.5 was allowed and predicting no change gives 0.70. A change of insulator was 0.69 eV off for electrons, against 0.64, and 0.87 for holes, against 0.92. Without silica, both were about twice as far off as predicting no change. Against internal photoemission, the conduction edges of insulators other than silica lay 0.5 eV too low on silicon, on average, and 0.5 eV too high on germanium. Barriers for holes were 0.7 eV too high on average, and Al₂O₃'s and HfO₂'s on silicon 0.9 to 2.3 eV too high. Nine of the alloy channels weren't compared, SiGe among them. The channel's gap, which the barrier for electrons subtracts, is unchecked, as are the density, the permittivity and the bonds.", "properties": {}}, "caveats": ["The potential feels no long-range field, and it sets where the ions near the interface end up, and so the interface's dipole. Melting eight pairs again in r²SCAN moved their mean barriers by up to 0.7 eV, and the standard errors leave that out.", "A stack has a gap if r²SCAN gives it over 0.3 eV at its one k-point. The others are averaged in, and the mean is unsound if they are the majority.", "By our own rule, a cell is partly crystallised if its cations' strongest Bragg peak is over half a perfect crystal's. Glassy ones have 0.15 to 0.4 of it, and some lie between.", "The hybrid's gaps of these glasses can miss those of real films by about 2 eV either way. Silica's is 9.9 eV against a measured 8.9 (Afanas'ev and Stesmans, 2000)."], "percent_of_stacks_with_a_gap": 100.0, "channel_gap_ev": 0.881, "values": {"electron_barrier_ev": 1.849, "hole_barrier_ev": 4.354, "insulator_gap_ev": 7.083, "density_g_cm3": 3.007, "optical_permittivity": 2.719}, "standard_errors_of_sampling": {"electron_barrier_ev": 0.22, "hole_barrier_ev": 0.223, "insulator_gap_ev": 0.058, "density_g_cm3": 0.056, "optical_permittivity": 0.028}, "standard_deviation_between_stacks_ev": 0.692, "with_the_glass_edges_from": {"r2scan": {"electron_barrier_ev": 1.08, "hole_barrier_ev": 2.433}, "hse06": {"electron_barrier_ev": 1.287, "hole_barrier_ev": 3.302}, "dielectric_dependent_pbe0_at_rest": {"electron_barrier_ev": 1.996, "hole_barrier_ev": 4.487}}, "tests_of_the_structures": {"stacks": {"calculated": 10, "passed": 10}, "cells_of_the_glass": {"calculated": 6, "passed": 6}}, "definitions": "The barrier for holes is the channel's valence edge less the insulator's, and that for electrons is the insulator's conduction edge less the channel's. By our own rule, the glass's valence edge passes over one filled level for every 20 anions, which in oxides usually puts it 0.2 to 0.7 eV under the highest, and with nitrogen can put it further. Its conduction edge passes over up to as many empty levels that are spread over fewer than ten atoms.", "run_times": ["r²SCAN and HSE06 on the channel's crystal in our DFT code (8 atoms): 40 s on 16 vCPUs (AMD EPYC).", "melt and quench of the insulator on the channel with PET-MAD, 10 runs (251 atoms): 583 to 1,662 s each on 16 vCPUs (AMD EPYC, Intel Xeon).", "r²SCAN relaxation of the stack in our DFT code, 10 runs (251 atoms): 136 to 243 s each on 16 vCPUs (AMD EPYC, Intel Xeon).", "melt, quench and vibrations of the glass with PET-MAD, on its energy's gradient, 6 runs (125 atoms): 2,507 to 2,859 s each on 4 vCPUs (Intel Xeon).", "r²SCAN relaxation of the glass in our DFT code, 6 runs (125 atoms): 58 to 301 s each on 16 vCPUs (AMD EPYC, Intel Xeon).", "levels of the glass in our DFT code, once with HSE06 and twice with dielectric-dependent PBE0, 6 runs (125 atoms): 125 to 426 s each on 16 vCPUs (AMD EPYC, Intel Xeon)."]}